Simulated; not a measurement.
{"formula": "Ge", "space_group": "P6_3/mmc", "property": "self-trapping of a carrier as a small polaron", "of": {"carrier": "electron"}, "method": {"name": "r²SCAN supercell at one k-point, searched from several distortions in PBEsol, with the carrier's self-interaction avoided by taking its energy from an orbital of the distorted, neutral cell and its forces from a run with a twentieth of it", "program": "VASP 6.6.1, with our DFT code for the permittivities", "known_error": "In 34 cases in oxides and halides, of which only three were free holes, it agreed with measurement on whether a carrier traps itself."}, "caution": "The crystal's structure or ground state is in some doubt; see the notes after the results.", "values": {"trapping_energy_eV": 0.0}, "structure": {"cell": {"a": 3.996, "c": 6.603}, "sites": [["Ge", "4f", "1/3", "2/3", 0.063]], "relaxed_in": "r²SCAN", "starting_structure": "a calculated one from the Materials Project"}, "ground_state": {"method": "r²SCAN", "program": "our DFT code", "energy_above_hull_meV_per_atom": 16, "magnetic_order": "none"}, "notes_on_the_results": {"notes": ["The supercell has 48 atoms, and its images lie 10.4 Å apart. In that cell, at one mean-value k-point, away from Γ, VASP relaxed two starting distortions with PBEsol, in which none bound the electron, and then the likeliest of them with r²SCAN. In r²SCAN, at that k-point, the undistorted cell's lowest empty orbital is 100% on Ge, counting only what lies within spheres about the atoms, which would miss much of it if it is s-like.", "No self-trapped electron was found. From the likeliest starting structure it spread too far to count as localised in both functionals, even when the forces that it exerts on the atoms were artificially increased. So the trapping energy is given as 0. A large polaron, wider than the cell, isn't ruled out.", "The remaining notes are on the crystal's structure and ground state.", "Another structure of this formula, a measured one (COD 9011999) in space group Fd-3m, lies 15 meV per atom below the crystal.", "In r²SCAN, a gap as narrow as this crystal's is often half the real one, or less."]}, "run_times": {"this_property": ["Our DFT code, r²SCAN single point, 2 runs (4 atoms): 5 s (144 k-points) and 12 s (2,890 k-points) on 4 vCPUs (AMD EPYC).", "Our DFT code, r²SCAN DFPT permittivity and Born charges with their ground state (4 atoms, 144 k-points): 2.2 min on 4 vCPUs (AMD EPYC).", "Our DFT code, r²SCAN DFPT Γ-point phonons with their ground state (4 atoms, 144 k-points): 3.0 min on 4 vCPUs (AMD EPYC)."]}}